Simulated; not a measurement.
{"formula": "C10H11BrO", "space_group": "P2_1", "property": "Bader charges", "method": {"name": "r²SCAN+rVV10, with Bader's analysis of the density", "program": "our DFT code", "known_error": "In our tests on over 100 crystals, our DFT code's and VASP's mean charges of an element differed by 0.01 e in the median, and by about 0.3 e at most, in perchlorates, where our DFT code's match a calculation with all the electrons."}, "notes": ["Sites are numbered by element in the order of the structure's list, and are given only where an element's atoms differ by 0.05 e or more.", "A Bader charge is not an oxidation state: in a salt it's usually smaller, and in an alloy it also counts how the atoms share the space.", "Our own script averages the atoms' charges, and gives any maximum of the density on a bond between two like atoms of a non-metal or metalloid to those atoms.", "The remaining notes are on the crystal's structure and ground state.", "In a crystal of molecules, the gap in r²SCAN+rVV10 was typically 35 to 45% narrower than by G₀W₀ in our tests."], "values": {"mean_charges_e": {"C": 0.03, "H": 0.1, "O": -1.2, "Br": -0.19}, "charges_of_unlike_sites_e": {"C1": -0.05, "C2": -0.04, "C3": -0.04, "C4": 0.56, "C5": -0.05, "C6": -0.06, "C7": -0.03, "C8": -0.02, "C9": 0.02, "C10": 0.02, "H1": 0.06, "H2": 0.64, "H3": 0.06, "H4": 0.08, "H5": 0.03, "H6": 0.04, "H7": 0.09, "H8": 0.02, "H9": 0.03, "H10": 0.01, "H11": 0.01}, "mean_basin_volumes_Å3": {"C": 9.8, "H": 6.2, "O": 15.2, "Br": 33.8}}, "structure": {"cell": {"a": 7.619, "b": 5.077, "c": 11.485, "beta": 102.4}, "sites": [["C", "2a", 0.0269, 0, 0.124], ["C", "2a", 0.0922, 0.3072, 0.2868], ["C", "2a", 0.0857, 0.8939, 0.7385], ["C", "2a", 0.1417, 0.1045, 0.6606], ["C", "2a", 0.1486, 0.1109, 0.2191], ["C", "2a", 0.1497, 0.588, 0.9023], ["C", "2a", 0.2087, 0.7852, 0.8349], ["C", "2a", 0.3426, 0.1008, 0.6659], ["C", "2a", 0.4031, 0.8689, 0.8655], ["C", "2a", 0.4468, 0.1038, 0.7937], ["H", "2a", 0.0681, 0.8453, 0.0707], ["H", "2a", -0.0078, 0.7587, 0.4892], ["H", "2a", 0.1154, 0.2991, 0.6958], ["H", "2a", 0.1861, 0.3921, 0.3618], ["H", "2a", 0.2441, 0.5018, 0.9772], ["H", "2a", 0.2867, 0.0436, 0.2424], ["H", "2a", 0.3799, 0.263, 0.6144], ["H", "2a", 0.4079, 0.2869, 0.8322], ["H", "2a", 0.4088, 0.6141, 0.2026], ["H", "2a", 0.441, 0.9137, 0.9609], ["H", "2a", 0.4871, 0.7017, 0.8513], ["O", "2a", 0.0393, 0.0819, 0.5429], ["Br", "2a", 0.407, 0.7871, 0.5803]], "relaxed_in": "r²SCAN+rVV10", "starting_structure": "a measured one from the Crystallography Open Database"}, "ground_state": {"method": "r²SCAN+rVV10", "program": "our DFT code", "energy_above_hull_meV_per_atom": 142, "magnetic_order": "none"}, "run_times": {"this_property": ["Our DFT code, r²SCAN+rVV10 single point with Bader charges (46 atoms, 96 k-points): 20 s on 16 vCPUs (AMD EPYC)."]}}